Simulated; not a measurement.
{"formula": "Sc2Ru2Al", "space_group": "Immm", "property": "plasma frequency and Fermi velocity", "method": {"name": "r²SCAN", "program": "The DFT code and BoltzTraP2 26.3.1", "known_error": "In our tests on 28 metals, its plasma frequencies missed the measured ones by 13% in the median and were mostly too high, most of all in the magnets Fe and FeSn, at 1.7 and 2.6 times the measured."}, "notes": ["BoltzTraP2 interpolated the bands from 1024 irreducible k-points. The sums over the Fermi surface are at 300 K, without spin–orbit coupling. The plasma frequency is Drude's, unscreened. All electrons are taken to have one mean free path λ, which isn't calculated. Correlations that make electrons heavier are left out."], "values": {"plasma_frequency_eV": 3.68, "rms_fermi_velocity_1e5_m_per_s": 3.75, "resistivity_times_mean_free_path_1e-16_ohm_m2": 15.3, "lowest_plasma_frequency_eV": 3.28, "highest_plasma_frequency_eV": 3.88, "resistivity_times_mean_free_path_along_best_axis_1e-16_ohm_m2": 14.3, "resistivity_times_mean_free_path_along_worst_axis_1e-16_ohm_m2": 16.7}, "structure": {"cell": {"a": 4.054, "b": 5.569, "c": 7.777}, "sites": [["Sc", "4i", 0, 0, 0.2922], ["Ru", "4g", 0, 0.2753, 0], ["Al", "2b", 0, 0.5, 0.5]], "relaxed_in": "r²SCAN", "starting_structure": "a calculated one from the Alexandria database"}, "ground_state": {"method": "r²SCAN", "program": "dft", "energy_above_hull_meV_per_atom": 95, "magnetic_order": "none"}, "notes_on_the_results": {"notes": ["The plasma frequency is 3.88 eV along b, 3.86 along a and 3.28 along c, with a root mean square of 3.68. On their own k-mesh, these sums have 0.65 states per eV and atom at the Fermi level.", "The resistivity times λ is 14.3 × 10⁻¹⁶ Ω m² along a, 15.2 along b and 16.7 along c, with a harmonic mean of 15.3."]}, "run_times": {"this_property": ["r²SCAN single point with band energies, 4 runs (5 atoms, 576 k-points): from 7 s (bands at 152 k-points) to 32 s (bands at 320 k-points) on 4 vCPUs, summing to 80 s.", "r²SCAN single point with band energies (5 atoms, 576 k-points, bands at 1,024 k-points): 12 s on 16 vCPUs (Intel Xeon).", "BoltzTraP2, band interpolation and Boltzmann transport, 3 runs (5 atoms, 5 bands): from 5 s (152 irreducible k-points) to 12 s (1,024 irreducible k-points) on 4 vCPUs (AMD EPYC), summing to 25 s.", "Together these used 10 vCPU-minutes."]}}